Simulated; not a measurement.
{"material": "TaSi₂ on GaSb(110)", "family": "semiconductors under one contact", "design": {"semiconductor": "GaSb", "face": "(110)", "contact": "TaSi2"}, "name": "TaSi₂ on GaSb(110)", "semiconductor": "GaSb", "semiconductor_face": "(110)", "contact": "TaSi2", "contact_structure": "CrSi₂ type", "contact_space_group": "P6_222", "spin": "none, so any magnetic order is left out", "terminating_element": null, "segregated_element": null, "method": "Periodic cells of alternating semiconductor and contact, each with two interfaces and its own orientation of the contact, which takes the strain. The learned potential PET-MAD chose each cell's endings and arrangement. Our DFT code then relaxed all but the semiconductor's middle in r²SCAN (PAW, 480 eV). A barrier joins r²SCAN's Fermi level to the bulk's HSE06 band edges through the electrostatic potential in that middle, with spin–orbit coupling in the valence edge. It and the interface energy are means of the cell's two interfaces. The interface energy is against the bulk semiconductor and the strained contact, whose strain energy is the learned potential's, at the chemical potentials given, which are in the middle of any range that is left free, and against the pure element for any added atoms. That with no reservoir has each cell at the potentials that favour it least, of those that the two crystals allow. A relaxation has settled once its forces are under 0.12 eV/Å and the next step promises under 0.03 eV, or once they are under 0.35 eV/Å and two steps have gained under 0.03 eV.", "check_against_measurements": {"summary": "The calculated electron barriers were compared with 84 published values, for cleanly laid metals and a few silicides on 16 semiconductors, and their difference between two semiconductors under one contact was 0.42 eV off (root mean square), or 0.38 eV without two partly finished cases. Diamond, SiC, GaN and ZnO were then set aside, as their barriers had been 0.6 to 1.2 eV off in separate checks of changing the contact, and on the other eleven it was 0.30 eV off, against 0.58 eV for predicting none, with barriers that were 0.16 eV too low on average, and nearly 0.4 eV on ZnS, ZnTe and CdTe. The difference between two contacts on one III–V crystal was worse than predicting none, and so was that between two nitrides or other such compounds on Si or Ge. On Ge, counting a later comparison, six of the seven contacts that were calculated under 0.35 eV measure 0.49 to 0.60. The ordered alloys, InAs, GaSb, AlSb, AlP, BP, BAs, BeTe, CdSe, the polar faces of CdS, compound contacts on any of these but Si and Ge, hole barriers, interface energies and the effect of changing the face are unchecked.", "properties": {"electron barrier": {"bar": "missed, with an error in a change of 0.42 eV, against a bar of 0.40 and 1.50 for predicting no change, once two partly finished cases are counted", "least_change_taken_as_resolved": "0.45 eV"}}, "failed": {"a barrier's change between two contacts on one III–V crystal": "an error in a change of 0.22 eV, against a bar of 0.40 and 0.17 for predicting no change", "a barrier's change between two nitrides or other such compounds on Si or Ge": "an error in a change of 0.36 eV, against a bar of 0.40 and 0.26 for predicting no change"}}, "notes": ["with one cell, the barrier is that of the arrangement found, and another search could give a different one", "every interface is clean and at 0 K; the search lets the outer 3 to 4 Å of each crystal mix, which for a reactive metal can take up most or all of the contact, as that may be only 11 Å thick", "the search is short and can miss the lowest arrangement, and the barriers have no image lowering or band bending", "the k-mesh is shifted to leave out the zone's centre, so states at a band's very edge aren't sampled; a negative barrier means that the Fermi level lies in the band, and its size is rough", "VASP supplied the band edges' small steps from the k-mesh to the true extrema, and the spin–orbit shift"], "caution": "Some of these results are doubtful; see the notes after them.", "electron_barrier_eV": 0.23, "hole_barrier_eV": 0.3, "hse06_band_gap_eV": 0.54, "interface_energy_J_per_m2": 1.61, "interface_energy_with_no_reservoir_J_per_m2": 1.61, "values_are": "means over the cells", "cells_without_a_result": 0, "barrier_standard_error_eV": 0.14, "barrier_standard_error_is": "from the 0.14 eV by which such a contact's cells usually scatter", "chemical_potentials_against_the_elements_eV": {"Ga": -0.23, "Sb": -0.23, "Ta": -0.69, "Si": -0.35}, "cells": [{"contact_face": "(0001)", "contact_strains_percent": [4.8, 2.7], "area_angstrom2": 106.4, "formula": "Ga48Sb48Si70Ta35", "electron_barrier_eV": 0.23, "hole_barrier_eV": 0.3, "interface_energy_J_per_m2": 1.61, "rough_electron_barriers_at_the_semiconductors_upper_and_lower_faces_from_the_field_in_its_middle_eV": [0.17, 0.29], "k_mesh": [4, 2, 1], "largest_force_eV_per_angstrom": 0.184, "relaxation_settled": true, "thickest_mixed_layer_angstrom": 0.0, "contact_atoms": 105, "contact_atoms_over_3.6_angstrom_from_the_semiconductors": 75, "structure_from_the_learned_potential": {"lattice_angstrom": [[-8.672, 0.0, 0.0], [-4.336, -12.264, 0.0], [3.351, 2.864, 41.527]], "species": ["Si", "Si", "Si", "Si", "Ta", "Si", "Si", "Ta", "Ta", "Ta", "Ta", "Si", "Si", "Si", "Si", "Ta", "Si", "Si", "Ta", "Si", "Si", "Ta", "Ta", "Si", "Si", "Ta", "Si", "Si", "Si", "Si", "Sb", "Ga", "Ga", "Ga", "Ga", "Sb", "Sb", "Sb", "Sb", "Sb", "Sb", "Sb", "Ga", "Ga", "Ga", "Ga", "Ga", "Ga", "Sb", "Ga", "Sb", "Ga", "Sb", "Sb", "Sb", "Sb", "Sb", "Sb", "Ga", "Ga", "Ga", "Ga", "Sb", "Sb", "Sb", "Sb", "Ga", "Ga", "Ga", "Ga", "Sb", "Sb", "Sb", "Sb", "Ga", "Ga", "Ga", "Ga", "Sb", "Sb", "Sb", "Sb", "Ga", "Ga", "Ga", "Ga", "Sb", "Sb", "Sb", "Sb", "Ga", "Ga", "Ga", "Ga", "Sb", "Sb", "Sb", "Sb", "Ga", "Ga", "Ga", "Ga", "Sb", "Ga", "Ga", "Ga", "Sb", "Sb", "Sb", "Ga", "Ga", "Ga", "Ga", "Sb", "Sb", "Sb", "Sb", "Ga", "Sb", "Ga", "Sb", "Ga", "Sb", "Ga", "Ga", "Sb", "Si", "Si", "Si", "Si", "Si", "Si", "Ta", "Ta", "Si", "Ta", "Si", "Si", "Ta", "Ta", "Si", "Ta", "Ta", "Ta", "Ta", "Si", "Si", "Si", "Si", "Ta", "Si", "Si", "Si", "Si", "Si", "Si", "Si", "Si", "Si", "Si", "Si", "Si", "Si", "Si", "Si", "Si", "Ta", "Ta", "Ta", "Ta", "Ta", "Ta", "Ta", "Ta", "Ta", "Ta", "Si", "Si", "Si", "Si", "Si", "Si", "Si", "Si", "Si", "Si", "Si", "Si", "Si", "Si", "Si", "Ta", "Ta", "Ta", "Ta", "Ta", "Si", "Si", "Si", "Si", "Si"], "cartesian_positions_angstrom": [[-3.209, -3.599, -16.548], [-8.974, -3.467, -16.539], [-4.644, -10.84, -16.515], [-7.559, -10.944, -16.501], [-6.094, -8.446, -16.494], [-4.641, -5.947, -16.483], [-7.554, -6.059, -16.479], [-10.406, -5.988, -16.467], [-6.111, -3.537, -16.462], [-1.753, -1.064, -16.466], [-10.436, -10.915, -16.446], [-3.241, -8.491, -16.437], [-7.557, -1.134, -16.433], [-8.935, -8.378, -16.429], [-4.602, -1.03, -16.414], [-1.772, -3.559, -14.433], [-12.016, -10.794, -14.39], [-8.86, -10.773, -14.383], [-6.097, -10.853, -14.385], [-3.264, -5.944, -14.383], [-4.487, -3.528, -14.375], [-6.074, -5.979, -14.35], [-6.076, -1.16, -14.324], [-7.722, -3.536, -14.323], [-8.829, -5.918, -14.311], [-10.436, -8.468, -14.311], [-7.555, -8.45, -14.277], [-8.932, -1.262, -14.262], [-4.623, -8.475, -14.259], [-3.219, -1.275, -14.243], [-6.109, -3.734, -12.299], [-4.509, -6.506, -12.207], [-12.814, -12.194, -12.212], [-9.696, -7.025, -12.158], [-4.401, -0.211, -12.173], [-10.631, -10.356, -11.993], [-2.235, -4.656, -11.867], [-6.528, -10.901, -11.678], [-8.657, -1.471, -9.902], [-4.348, -7.695, -9.796], [-8.631, -7.662, -9.783], [-4.312, -1.474, -9.756], [-2.158, -3.029, -9.764], [-6.48, -2.965, -9.698], [-6.496, -9.221, -9.67], [-10.804, -9.149, -9.6], [-8.675, -0.054, -7.635], [-4.33, -6.128, -7.613], [-6.512, -4.607, -7.616], [-8.69, -6.121, -7.6], [-2.168, -4.577, -7.602], [-4.317, 0.004, -7.576], [-10.85, -10.779, -7.55], [-6.486, -10.758, -7.534], [-8.672, -7.665, -5.42], [-4.336, -7.665, -5.42], [-4.336, -1.533, -5.42], [-8.672, -1.533, -5.42], [-6.504, -3.066, -5.42], [-2.168, -3.066, -5.42], [-6.504, -9.198, -5.42], [-10.84, -9.198, -5.42], [-6.504, -4.599, -3.252], [-2.168, -4.599, -3.252], [-6.504, -10.731, -3.252], [-10.84, -10.731, -3.252], [-4.336, 0.0, -3.252], [0.0, 0.0, -3.252], [-4.336, -6.132, -3.252], [-8.672, -6.132, -3.252], [-4.336, -1.533, -1.084], [-8.672, -1.533, -1.084], [-4.336, -7.665, -1.084], [-8.672, -7.665, -1.084], [-6.504, -9.198, -1.084], [-10.84, -9.198, -1.084], [-2.168, -3.066, -1.084], [-6.504, -3.066, -1.084], [-6.504, -10.731, 1.084], [-10.84, -10.731, 1.084], [-2.168, -4.599, 1.084], [-6.504, -4.599, 1.084], [-4.336, -6.132, 1.084], [-8.672, -6.132, 1.084], [0.0, 0.0, 1.084], [-4.336, 0.0, 1.084], [-4.336, -7.665, 3.252], [-8.672, -7.665, 3.252], [-8.672, -1.533, 3.252], [-4.336, -1.533, 3.252], [-2.168, -3.066, 3.252], [-6.504, -3.066, 3.252], [-10.84, -9.198, 3.252], [-6.504, -9.198, 3.252], [-2.168, -4.599, 5.42], [-6.504, -4.599, 5.42], [-10.84, -10.731, 5.42], [-6.504, -10.731, 5.42], [0.0, 0.0, 5.42], [-4.336, 0.0, 5.42], [-8.672, -6.132, 5.42], [-4.336, -6.132, 5.42], [-8.68, -1.557, 7.524], [-6.518, -3.044, 7.542], [-2.21, -3.032, 7.548], [-6.499, -9.213, 7.589], [-8.678, -7.698, 7.612], [-4.366, -1.503, 7.633], [-4.34, -7.664, 7.635], [-10.841, -9.216, 7.641], [-12.862, -12.201, 9.568], [-8.737, -6.074, 9.693], [-4.419, -6.009, 9.726], [-6.432, -10.808, 9.719], [-2.204, -4.537, 9.731], [-6.603, -4.526, 9.724], [-10.739, -10.71, 9.907], [-4.267, -0.103, 9.926], [-8.537, -1.287, 11.8], [-1.838, -3.142, 11.971], [-4.612, -1.861, 12.092], [-6.115, -9.669, 12.097], [-4.844, -7.184, 12.109], [-7.056, -3.66, 12.248], [-11.271, -9.97, 12.435], [-9.16, -6.773, 12.446], [-4.289, -10.497, 14.168], [-1.407, -0.728, 14.215], [-9.743, -10.617, 14.22], [-4.076, -0.546, 14.286], [-4.241, -5.47, 14.287], [-10.422, -5.44, 14.288], [-6.942, -5.601, 14.257], [-2.88, -7.957, 14.255], [-8.133, -8.178, 14.301], [-7.061, -0.721, 14.263], [-5.637, -3.216, 14.379], [-8.593, -3.091, 14.366], [-2.829, -3.072, 14.37], [-7.001, -10.508, 14.411], [-5.627, -8.138, 14.461], [-4.903, -11.725, 16.417], [-9.235, -9.249, 16.424], [-9.274, -4.388, 16.452], [-4.933, -1.869, 16.45], [-3.504, -9.272, 16.378], [-10.619, -11.695, 16.386], [-7.894, -6.766, 16.408], [-10.61, -6.841, 16.414], [-4.895, -6.783, 16.499], [-7.872, -1.883, 16.429], [-1.944, -1.888, 16.462], [-6.322, -4.392, 16.473], [-3.57, -4.325, 16.487], [-7.869, -11.7, 16.515], [-6.263, -9.298, 16.541], [-8.563, -5.635, 18.606], [-4.196, -8.103, 18.591], [-8.56, -10.509, 18.604], [-8.559, -0.724, 18.59], [-4.234, -3.144, 18.608], [-5.612, -5.523, 18.628], [-9.928, -7.982, 18.597], [-5.576, -10.474, 18.622], [-5.616, -0.603, 18.597], [-1.266, -3.075, 18.593], [-7.086, -8.015, 18.604], [-11.412, -10.48, 18.577], [-2.743, -0.68, 18.629], [-7.092, -3.121, 18.599], [-2.743, -5.589, 18.592], [-7.087, -5.577, 20.751], [-11.415, -8.033, 20.745], [-7.079, -10.482, 20.743], [-7.086, -0.672, 20.744], [-2.744, -3.124, 20.741], [-5.599, -8.084, 20.75], [-9.94, -10.528, 20.742], [-1.254, -0.726, 20.76], [-5.612, -3.176, 20.751], [-9.936, -5.626, 20.745], [-8.565, -3.082, 20.748], [-4.212, -5.534, 20.748], [-8.554, -7.976, 20.761], [-4.206, -10.434, 20.746], [-4.229, -0.611, 20.755], [-7.869, -6.802, 22.924], [-3.549, -9.262, 22.896], [-7.869, -11.699, 22.913], [-7.86, -1.921, 22.887], [-3.547, -4.356, 22.892], [-9.247, -4.363, 22.912], [-4.92, -6.799, 22.909], [-9.24, -9.27, 22.91], [-4.924, -11.697, 22.905], [-4.906, -1.904, 22.896], [-6.277, -4.362, 22.916], [-10.62, -6.798, 22.891], [-6.282, -9.261, 22.918], [-10.634, -11.69, 22.892], [-1.96, -1.895, 22.905]]}, "structure_relaxed_in_r2scan": {"lattice_angstrom": [[-8.672, 0.0, 0.0], [-4.336, -12.264, 0.0], [3.64, 2.585, 41.476]], "species": ["Si", "Si", "Si", "Si", "Ta", "Si", "Si", "Ta", "Ta", "Ta", "Ta", "Si", "Si", "Si", "Si", "Ta", "Si", "Si", "Ta", "Si", "Si", "Ta", "Ta", "Si", "Si", "Ta", "Si", "Si", "Si", "Si", "Sb", "Ga", "Ga", "Ga", "Ga", "Sb", "Sb", "Sb", "Sb", "Sb", "Sb", "Sb", "Ga", "Ga", "Ga", "Ga", "Ga", "Ga", "Sb", "Ga", "Sb", "Ga", "Sb", "Sb", "Sb", "Sb", "Sb", "Sb", "Ga", "Ga", "Ga", "Ga", "Sb", "Sb", "Sb", "Sb", "Ga", "Ga", "Ga", "Ga", "Sb", "Sb", "Sb", "Sb", "Ga", "Ga", "Ga", "Ga", "Sb", "Sb", "Sb", "Sb", "Ga", "Ga", "Ga", "Ga", "Sb", "Sb", "Sb", "Sb", "Ga", "Ga", "Ga", "Ga", "Sb", "Sb", "Sb", "Sb", "Ga", "Ga", "Ga", "Ga", "Sb", "Ga", "Ga", "Ga", "Sb", "Sb", "Sb", "Ga", "Ga", "Ga", "Ga", "Sb", "Sb", "Sb", "Sb", "Ga", "Sb", "Ga", "Sb", "Ga", "Sb", "Ga", "Ga", "Sb", "Si", "Si", "Si", "Si", "Si", "Si", "Ta", "Ta", "Si", "Ta", "Si", "Si", "Ta", "Ta", "Si", "Ta", "Ta", "Ta", "Ta", "Si", "Si", "Si", "Si", "Ta", "Si", "Si", "Si", "Si", "Si", "Si", "Si", "Si", "Si", "Si", "Si", "Si", "Si", "Si", "Si", "Si", "Ta", "Ta", "Ta", "Ta", "Ta", "Ta", "Ta", "Ta", "Ta", "Ta", "Si", "Si", "Si", "Si", "Si", "Si", "Si", "Si", "Si", "Si", "Si", "Si", "Si", "Si", "Si", "Ta", "Ta", "Ta", "Ta", "Ta", "Si", "Si", "Si", "Si", "Si"], "cartesian_positions_angstrom": [[-3.419, -3.399, -16.501], [-9.139, -3.227, -16.492], [-4.848, -10.609, -16.527], [-7.785, -10.766, -16.504], [-6.286, -8.207, -16.517], [-4.845, -5.703, -16.461], [-7.763, -5.859, -16.455], [-10.617, -5.749, -16.408], [-6.299, -3.317, -16.412], [-1.93, -0.809, -16.394], [-10.62, -10.69, -16.435], [-3.444, -8.257, -16.367], [-7.745, -0.896, -16.374], [-9.109, -8.14, -16.373], [-4.797, -0.756, -16.376], [-1.955, -3.302, -14.416], [-12.289, -10.457, -14.408], [-8.954, -10.384, -14.371], [-6.311, -10.568, -14.457], [-3.544, -5.514, -14.327], [-4.672, -3.267, -14.299], [-6.282, -5.815, -14.34], [-6.25, -1.109, -14.292], [-7.903, -3.294, -14.262], [-9.013, -5.57, -14.299], [-10.621, -8.339, -14.251], [-7.669, -8.214, -14.186], [-9.085, -1.077, -14.199], [-4.984, -8.293, -14.207], [-3.467, -1.109, -14.195], [-6.261, -3.73, -12.238], [-3.744, -7.053, -12.45], [-12.868, -12.334, -12.034], [-9.514, -6.954, -12.235], [-4.284, -0.172, -12.027], [-10.698, -10.536, -12.07], [-2.127, -4.499, -11.894], [-6.442, -10.893, -11.722], [-8.596, -1.549, -9.759], [-4.261, -7.708, -9.891], [-8.63, -7.694, -9.827], [-4.333, -1.522, -9.696], [-2.147, -3.004, -9.691], [-6.455, -3.051, -9.62], [-6.446, -9.206, -9.73], [-10.776, -9.251, -9.665], [-8.666, -0.024, -7.597], [-4.278, -6.172, -7.654], [-6.473, -4.688, -7.574], [-8.671, -6.162, -7.628], [-2.14, -4.603, -7.585], [-4.291, 0.018, -7.563], [-10.827, -10.781, -7.539], [-6.469, -10.716, -7.559], [-8.672, -7.665, -5.42], [-4.336, -7.665, -5.42], [-4.336, -1.533, -5.42], [-8.672, -1.533, -5.42], [-6.504, -3.066, -5.42], [-2.168, -3.066, -5.42], [-6.504, -9.198, -5.42], [-10.84, -9.198, -5.42], [-6.504, -4.599, -3.252], [-2.168, -4.599, -3.252], [-6.504, -10.731, -3.252], [-10.84, -10.731, -3.252], [-4.336, 0.0, -3.252], [0.0, 0.0, -3.252], [-4.336, -6.132, -3.252], [-8.672, -6.132, -3.252], [-4.336, -1.533, -1.084], [-8.672, -1.533, -1.084], [-4.336, -7.665, -1.084], [-8.672, -7.665, -1.084], [-6.504, -9.198, -1.084], [-10.84, -9.198, -1.084], [-2.168, -3.066, -1.084], [-6.504, -3.066, -1.084], [-6.504, -10.731, 1.084], [-10.84, -10.731, 1.084], [-2.168, -4.599, 1.084], [-6.504, -4.599, 1.084], [-4.336, -6.132, 1.084], [-8.672, -6.132, 1.084], [0.0, 0.0, 1.084], [-4.336, 0.0, 1.084], [-4.336, -7.665, 3.252], [-8.672, -7.665, 3.252], [-8.672, -1.533, 3.252], [-4.336, -1.533, 3.252], [-2.168, -3.066, 3.252], [-6.504, -3.066, 3.252], [-10.84, -9.198, 3.252], [-6.504, -9.198, 3.252], [-2.168, -4.599, 5.42], [-6.504, -4.599, 5.42], [-10.84, -10.731, 5.42], [-6.504, -10.731, 5.42], [0.0, 0.0, 5.42], [-4.336, 0.0, 5.42], [-8.672, -6.132, 5.42], [-4.336, -6.132, 5.42], [-8.704, -1.54, 7.527], [-6.541, -3.017, 7.519], [-2.221, -3.038, 7.558], [-6.516, -9.186, 7.567], [-8.708, -7.711, 7.575], [-4.377, -1.503, 7.63], [-4.358, -7.633, 7.654], [-10.871, -9.21, 7.643], [-12.884, -12.163, 9.559], [-8.788, -6.127, 9.673], [-4.457, -5.98, 9.765], [-6.483, -10.813, 9.643], [-2.214, -4.529, 9.746], [-6.678, -4.549, 9.666], [-10.752, -10.69, 9.903], [-4.313, -0.112, 9.935], [-8.506, -1.214, 11.82], [-1.706, -3.158, 11.978], [-4.578, -1.987, 12.044], [-6.32, -9.763, 12.033], [-4.955, -7.185, 12.11], [-7.026, -3.784, 12.219], [-11.201, -10.119, 12.489], [-9.145, -6.861, 12.42], [-4.26, -10.493, 14.137], [-1.374, -0.728, 14.182], [-9.607, -10.741, 14.138], [-4.004, -0.635, 14.248], [-4.14, -5.527, 14.254], [-10.363, -5.454, 14.236], [-6.856, -5.684, 14.203], [-2.835, -7.945, 14.222], [-8.032, -8.233, 14.26], [-6.955, -0.79, 14.238], [-5.558, -3.269, 14.34], [-8.483, -3.13, 14.324], [-2.749, -3.092, 14.357], [-6.931, -10.566, 14.406], [-5.545, -8.232, 14.441], [-4.771, -11.761, 16.384], [-9.129, -9.325, 16.373], [-9.171, -4.429, 16.41], [-4.823, -1.942, 16.425], [-3.411, -9.324, 16.316], [-10.496, -11.749, 16.33], [-7.838, -6.813, 16.355], [-10.477, -6.884, 16.337], [-4.779, -6.831, 16.442], [-7.779, -1.925, 16.391], [-1.808, -1.946, 16.42], [-6.207, -4.451, 16.412], [-3.487, -4.376, 16.444], [-7.807, -11.78, 16.475], [-6.156, -9.371, 16.511], [-8.477, -5.706, 18.558], [-4.113, -8.185, 18.541], [-8.47, -10.6, 18.559], [-8.467, -0.803, 18.56], [-4.152, -3.243, 18.571], [-5.501, -5.556, 18.572], [-9.835, -8.022, 18.54], [-5.466, -10.505, 18.579], [-5.513, -0.646, 18.56], [-1.162, -3.112, 18.554], [-6.992, -8.068, 18.568], [-11.31, -10.538, 18.54], [-2.649, -0.746, 18.6], [-6.994, -3.184, 18.565], [-2.652, -5.651, 18.553], [-6.988, -5.64, 20.712], [-11.314, -8.096, 20.701], [-6.98, -10.542, 20.707], [-6.986, -0.729, 20.72], [-2.654, -3.17, 20.708], [-5.492, -8.159, 20.712], [-9.829, -10.603, 20.71], [-1.146, -0.799, 20.728], [-5.518, -3.255, 20.723], [-9.831, -5.691, 20.705], [-8.486, -3.12, 20.715], [-4.133, -5.581, 20.706], [-8.473, -8.014, 20.72], [-4.119, -10.483, 20.718], [-4.146, -0.658, 20.727], [-7.792, -6.84, 22.912], [-3.462, -9.327, 22.867], [-7.788, -11.758, 22.902], [-7.789, -1.97, 22.878], [-3.497, -4.4, 22.858], [-9.159, -4.42, 22.883], [-4.82, -6.85, 22.867], [-9.124, -9.327, 22.872], [-4.829, -11.759, 22.88], [-4.835, -1.953, 22.869], [-6.17, -4.436, 22.908], [-10.499, -6.858, 22.852], [-6.179, -9.332, 22.888], [-10.508, -11.742, 22.892], [-1.846, -1.952, 22.883]]}}], "notes_on_the_results": {"notes": ["at electron barriers under 0.20 eV the Fermi level is inside r²SCAN's own conduction band, whose electrons may hold the barrier up", "the calculated gap is 0.2 to 0.4 eV narrower than the measured one"]}, "run_times": ["structure search with the learned potential PET-MAD (201 atoms): 744 s on 16 vCPUs (Intel Xeon).", "r²SCAN relaxation in our DFT code (201 atoms): 2,292 s on 60 vCPUs (AMD EPYC).", "r²SCAN single point in our DFT code (201 atoms): 367 s on 60 vCPUs (AMD EPYC)."]}